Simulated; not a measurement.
{"title": "SiH₄(g) + H* → SiH₃* + H₂(g), at a surface P atom on H-covered In₀.₅Ga₀.₅P(001)-2×2", "sort": "exchange with a surface group", "process": "epitaxy on In₀.₅Ga₀.₅P from the vapour, or its doping, pretreatment or contamination", "equation": "SiH₄(g) + H* → SiH₃* + H₂(g)", "surface": "H-covered In₀.₅Ga₀.₅P(001)-2×2: rows of P dimers. One atom of each dimer bears H. The site is a surface P atom. In the equation, * marks a group on the surface.", "molecules": ["silane"], "series": [{"series": "exchange with a surface group, as the crystal changes (reaction: SiH₄(g) + H* → SiH₃* + H₂(g); face: (001)-2×2; cover of the other sites: H; at a surface P atom)", "what_changes": "the crystal", "here": "In₀.₅Ga₀.₅P"}, {"series": "exchange with a surface group, as the reaction changes (crystal: In₀.₅Ga₀.₅P; face: (001)-2×2; cover of the other sites: H; at a surface P atom)", "what_changes": "the reaction", "here": "SiH₄(g) + H* → SiH₃* + H₂(g)"}], "method": {"slab": "The slab has 7 atomic layers, and was built at the weighted mean of the r²SCAN+rVV10 lattice constants of GaP and InP. Its atoms are in one fixed random arrangement, apart from the site's, and other arrangements would give other values. Its lowest two layers are held, as is the underside's ending of H on three dangling bonds in four. The top's reconstruction and cover were chosen, and weren't tested against others. For this record DFT relaxed all but the 28 held atoms of the slab's 72 (Ga₁₂In₁₂P₃₂H₁₆), in a periodic cell of 11.32 by 11.32 Å at 90° (1.28 nm²) that is 27.5 Å high.", "dft": "Plane-wave PAW DFT in our DFT code, with a cutoff of 510 eV (around which the plane waves fade out), a 2×2 mesh of k-points shifted from Γ by 0.5 and 0.5 of a step, Gaussian smearing of 0.02 eV and a dipole correction. Each gas is one molecule in a box, at the same cutoff. Structures were converged on r²SCAN+rVV10's own forces, to 0.03 eV/Å unless a doubt says otherwise, by our optimiser, in which a learned potential only chooses the next point. Each energy is then a single point with a search for lower electronic states, magnetic ones included. The values in HSE06-D3(BJ), rev-vdW-DF2, RPBE and ωB97M-V are such single points on r²SCAN+rVV10's structures, and not those methods' own minima or saddles. RPBE has no dispersion term, so can put a state that dispersion binds, as it does a large adsorbed molecule, far too high.", "search": "Paths were searched with the potential PET-MAD (PET-MAD-S 1.6, learned from r²SCAN without spin), with D3(BJ) added. From 3 choices of reacting atoms it relaxed 102 poses with the bonds half made, tried to climb from 8 of them to saddles, and drove the bonds from 10 other starts, and found 14 paths, repeats included. A first search, which drew the gas to the group's own site, gave a higher path. This one drew it to the bare atoms beside that site. 3 of the lowest paths were then tried in DFT. The record gives one that runs downhill from the gas if there is one, and otherwise the lowest, preferring those without side reactions. Each saddle has a negative curvature in DFT, and was followed down on both sides. A lower path, or another reaction altogether, may exist. Any barrier between the gas and the path's start wasn't searched for in DFT.", "zero_point_terms": "They are harmonic, from the vibrations of 12 atoms at and around the reacting bonds, with all the others held. Each is for r²SCAN+rVV10's own states, and needn't suit a method whose value is between others.", "warnings": "The optimiser's points go through the program's interface for dynamics, which can warn of a trajectory's energy whenever the search jumps to an unrelated structure. A real change of electronic state at a given structure shows against its single point, and is then listed as a doubt."}, "known_errors": ["This sort of step hasn't been checked against measurements. Where 17 of our saddles' energies from the gas were set against experiments, mostly for small molecules on silicon and metals, r²SCAN+rVV10 was off by 0.38 eV on average (70% of their mean size), and too low in 16. On the same structures the error was 0.30 eV (55%) in rev-vdW-DF2, 0.28 eV (51%) in RPBE.", "In 94 random steps of this kind, a second search with two to four times the tries found a path more than 0.1 eV lower, or one with no barrier, in 6, where barriers averaged 1.0 eV. Six slower ones hadn't ended, and neither search can find a mechanism that wasn't among its routes.", "On our structures, mostly of non-metals, VASP's single points repeated 133 of r²SCAN+rVV10's barriers to 0.008 eV on average (1% of their mean size), and 159 reaction energies to 0.012 eV (1%). A finer k-mesh moved such values by under 0.01 eV on average (under 1%), and by 0.17 eV at most.", "Energies are electronic ones, extrapolated to no smearing, with no zero-point, thermal or entropy terms and no spin–orbit coupling. They hold for this slab and coverage, and the slab's size wasn't varied for this case."], "reacting_bonds": {"site_and_mechanism": "the molecule's H atom bonds to the surface group's H atom, and the rest of the molecule stays on the surface", "bonds_to_form": ["H74–H71"], "bonds_to_break": ["Si73–H74", "P4–H71"], "pairs_that_the_search_drew_together": ["Si73–P5"]}, "outcome": "One saddle was found on the path.", "values": [{"quantity": "barrier", "definition": "The energy of the saddle less that of the adsorbed complex. The path itself starts 0.11 eV above the latter, and no barrier between those two was calculated.", "eV": {"r²SCAN+rVV10": 1.32, "HSE06-D3(BJ)": 1.35, "rev-vdW-DF2": 1.32, "RPBE": 1.26, "ωB97M-V": 1.79}, "agreement": "The slab's 4 methods with dispersion span 0.47 eV, or 36% of r²SCAN+rVV10's value.", "zero_point_term_to_add_eV": {"r²SCAN+rVV10": -0.1}}, {"quantity": "saddle's energy from the gas", "definition": "The energy of the saddle less that of the reactants apart. It's negative where the saddle lies below the gas's level.", "eV": {"r²SCAN+rVV10": 1.05, "HSE06-D3(BJ)": 0.96, "rev-vdW-DF2": 1.06, "RPBE": 1.43, "ωB97M-V": 1.44}, "agreement": "The slab's 4 methods with dispersion agree on the sign, and span 0.48 eV, or 46% of r²SCAN+rVV10's value. RPBE, without dispersion, has the same sign as r²SCAN+rVV10.", "zero_point_term_to_add_eV": {"r²SCAN+rVV10": -0.07}}, {"quantity": "reverse barrier", "definition": "The energy of the saddle less that of the path's end.", "eV": {"r²SCAN+rVV10": 1.25, "HSE06-D3(BJ)": 1.28, "rev-vdW-DF2": 1.3, "RPBE": 1.35, "ωB97M-V": 1.59}, "agreement": "The slab's 4 methods with dispersion span 0.34 eV, or 27% of r²SCAN+rVV10's value.", "zero_point_term_to_add_eV": {"r²SCAN+rVV10": -0.01}}, {"quantity": "largest rise", "definition": "Each method's own largest rise from one state to a later one, between the reactants and the products, among the states that it calculated. In r²SCAN+rVV10 it's from the adsorbed complex to the saddle.", "eV": {"r²SCAN+rVV10": 1.32, "HSE06-D3(BJ)": 1.35, "rev-vdW-DF2": 1.32, "RPBE": 1.43, "ωB97M-V": 1.79}, "agreement": "The slab's 4 methods with dispersion span 0.47 eV, or 36% of r²SCAN+rVV10's value.", "zero_point_term_to_add_eV": {"r²SCAN+rVV10": -0.1}}, {"quantity": "adsorption energy", "definition": "The energy of the adsorbed complex less that of the reactants apart. It's negative where the gas binds, before it reacts. Only places near the reacting sites were searched.", "eV": {"r²SCAN+rVV10": -0.28, "HSE06-D3(BJ)": -0.39, "rev-vdW-DF2": -0.26, "RPBE": 0.17, "ωB97M-V": -0.35}, "agreement": "The slab's 4 methods with dispersion agree on the sign, and span 0.13 eV, or 46% of r²SCAN+rVV10's value. RPBE, without dispersion, has the opposite sign to r²SCAN+rVV10.", "zero_point_term_to_add_eV": {"r²SCAN+rVV10": 0.04}}, {"quantity": "reaction energy", "definition": "The energy of the products apart less that of the reactants apart. It's negative where the step releases energy. The surface after was relaxed from this path's end, and may not be in its lowest form.", "eV": {"r²SCAN+rVV10": -0.17, "HSE06-D3(BJ)": -0.27, "rev-vdW-DF2": -0.2, "RPBE": 0.08, "ωB97M-V": -0.1}, "agreement": "The slab's 4 methods with dispersion agree on the sign, and span 0.17 eV, or 100% of r²SCAN+rVV10's value. RPBE, without dispersion, has the opposite sign to r²SCAN+rVV10.", "zero_point_term_to_add_eV": {"r²SCAN+rVV10": -0.11}}, {"quantity": "reaction energy to the lowest product found", "definition": "The same equation's energy, to the lowest product of a separate search over sites and conformers, which a learned potential proposed and DFT relaxed. This case's series take this value. In it P1 is bonded to P3, Ga12 and In9; P4 is bonded to P5, Si73, Ga12 and In14; Si73 is bonded to H76, H75, H77 and P4.", "eV": {"r²SCAN+rVV10": -0.33, "HSE06-D3(BJ)": -0.42, "rev-vdW-DF2": -0.35, "RPBE": -0.08, "ωB97M-V": -0.28}, "agreement": "The slab's 4 methods with dispersion agree on the sign, and span 0.14 eV, or 42% of r²SCAN+rVV10's value. RPBE, without dispersion, has the same sign as r²SCAN+rVV10."}, {"quantity": "reaction energy before anything leaves", "definition": "The energy of the path's end less that of the reactants apart.", "eV": {"r²SCAN+rVV10": -0.2, "HSE06-D3(BJ)": -0.33, "rev-vdW-DF2": -0.24, "RPBE": 0.08, "ωB97M-V": -0.15}, "agreement": "The slab's 4 methods with dispersion agree on the sign, and span 0.18 eV, or 90% of r²SCAN+rVV10's value. RPBE, without dispersion, has the opposite sign to r²SCAN+rVV10.", "zero_point_term_to_add_eV": {"r²SCAN+rVV10": -0.06}}, {"quantity": "desorption energy of what leaves", "definition": "The energy of the products apart less that of the path's end. It includes the surface's relaxation afterwards, and no barrier to it was searched for.", "eV": {"r²SCAN+rVV10": 0.03, "HSE06-D3(BJ)": 0.06, "rev-vdW-DF2": 0.04, "RPBE": 0.0, "ωB97M-V": 0.04}, "agreement": "The slab's 4 methods with dispersion agree on the sign, and span 0.03 eV.", "zero_point_term_to_add_eV": {"r²SCAN+rVV10": -0.05}}], "rate_constants": {"about": "log₁₀ of rates in s⁻¹ over one saddle at one site, by harmonic transition-state theory. Each takes its method's energies, and r²SCAN+rVV10's quantum vibrations of the atoms that the zero-point terms cover, with those under 50 cm⁻¹ raised to that. The spread is that of the methods with dispersion. It isn't the whole error, since tunnelling, other paths, anharmonic motion and the other atoms' entropy are left out. None is given where a barrier is too low for the theory, or from a molecule that the method binds by under 3kT. They haven't been checked against measurements, and aren't rates of growth or etching.", "tables": [{"of": "From the gas over the saddle. It's for a free site and an ideal gas at 1 Torr, and holds while adsorbed molecules mostly desorb again. None is given where they would mostly fill the site.", "rates": [{"celsius": 400, "log10_per_second": {"r²SCAN+rVV10": -4.2, "HSE06-D3(BJ)": -3.5, "rev-vdW-DF2": -4.3, "RPBE": -7.0, "ωB97M-V": -7.1}, "spread_in_decades": 3.6}, {"celsius": 550, "log10_per_second": {"r²SCAN+rVV10": -2.7, "HSE06-D3(BJ)": -2.2, "rev-vdW-DF2": -2.8, "RPBE": -5.1, "ωB97M-V": -5.1}, "spread_in_decades": 2.9}, {"celsius": 700, "log10_per_second": {"r²SCAN+rVV10": -1.7, "HSE06-D3(BJ)": -1.2, "rev-vdW-DF2": -1.8, "RPBE": -3.7, "ωB97M-V": -3.7}, "spread_in_decades": 2.5}]}, {"of": "From the adsorbed complex over the saddle. The molecule can desorb instead, so this doesn't rank gases by how readily they react.", "rates": [{"celsius": 400, "log10_per_second": {"r²SCAN+rVV10": 2.8, "HSE06-D3(BJ)": 2.6, "rev-vdW-DF2": 2.8, "RPBE": null, "ωB97M-V": -0.7}, "spread_in_decades": 3.5}, {"celsius": 550, "log10_per_second": {"r²SCAN+rVV10": 4.5, "HSE06-D3(BJ)": 4.3, "rev-vdW-DF2": 4.5, "RPBE": null, "ωB97M-V": 1.6}, "spread_in_decades": 2.9}, {"celsius": 700, "log10_per_second": {"r²SCAN+rVV10": null, "HSE06-D3(BJ)": 5.5, "rev-vdW-DF2": null, "RPBE": null, "ωB97M-V": 3.2}}]}]}, "states": {"about": "All of these are r²SCAN+rVV10's, unless a key names another method. An atom's number is its place in the cell, and a bonded neighbour is any atom within about 1.3 times the sum of the covalent radii, which at a saddle can be a mere contact. Energies count from the surface before the step, with any arriving gas far away. An imaginary wavenumber is from DFT's curvature along a direction that the optimiser's model gave, so its size is a lower limit. Stiff vibrations are the harmonic ones above 1300 cm⁻¹, of the atoms around the reacting bonds alone. Bader's charges are left out where their basins were doubtful, and on a slab with covalent bonds between like atoms, where their signs can mislead. Löwdin's are on another scale, and are too positive by the electrons that their orbitals miss, as their mean shows. A slab's gap and edges are those of the whole thin slab at its k-points, surface states and underside included, so they aren't the material's own. Those points omit Γ, so they can overstate even the slab's gap, and serve only to compare states. Where a molecule has no bound empty level, its LUMO is a state of its box. The dipole is the whole cell's, and is positive where its positive end is on top.", "in_order": [{"state": "the surface before the step", "is": "a minimum", "lengths_Å": {"P4–H71": 1.41}, "stiff_vibrations_per_cm": [2398], "bonded_neighbours_Å": {"P4": "H71 1.41, P5 2.23, Ga12 2.43, In14 2.59", "P5": "P4 2.23, Ga13 2.37, Ga16 2.39", "H71": "P4 1.41"}, "loewdin_charges_e": {"P4": 0.12, "P5": -0.14, "H71": 0.06, "mean of all atoms": 0.03}, "gap_eV": {"r²SCAN+rVV10": 1.76, "HSE06-D3(BJ)": 2.25}, "band_edges_from_the_vacuum_eV": {"r²SCAN+rVV10": {"highest_filled": -5.1, "lowest_empty": -3.34}, "HSE06-D3(BJ)": {"highest_filled": -5.35, "lowest_empty": -3.1}}, "dipole_e_Å": -0.21}, {"state": "the arriving gas", "is": "a molecule of SiH₄", "lengths_Å": {"Si73–H74": 1.48}, "stiff_vibrations_per_cm": [2237, 2242, 2243, 2244], "bonded_neighbours_Å": {"Si73": "H76 1.48, H75 1.48, H74 1.48, H77 1.48", "H74": "Si73 1.48"}, "loewdin_charges_e": {"Si73": 0.56, "H74": -0.08, "mean of all atoms": 0.05}, "homo_lumo_gap_eV": {"r²SCAN+rVV10": 8.81, "HSE06-D3(BJ)": 9.0}}, {"state": "the adsorbed complex", "is": "a minimum off the path, the lowest that was found with the gas whole, which may lie at another site", "energy_eV": -0.28, "lengths_Å": {"Si73–H74": 1.48, "Si73–P5": 3.66, "H76–In15": 3.22}, "stiff_vibrations_per_cm": [2205, 2224, 2225, 2254, 2399], "bonded_neighbours_Å": {"P5": "P4 2.23, Ga13 2.37, Ga16 2.39", "In15": "P6 2.55, P24 2.57, P21 2.59, P7 2.60", "Si73": "H74 1.48, H75 1.48, H77 1.48, H76 1.49", "H74": "Si73 1.48", "H76": "Si73 1.49"}, "loewdin_charges_e": {"P5": -0.14, "In15": 0.29, "Si73": 0.53, "H74": -0.06, "H76": -0.11, "mean of all atoms": 0.03}, "gap_eV": {"r²SCAN+rVV10": 1.76, "HSE06-D3(BJ)": 2.26}, "dipole_e_Å": -0.17}, {"state": "the path's start", "is": "a minimum", "energy_eV": -0.17, "lengths_Å": {"H74–H71": 2.67, "Si73–H74": 1.48, "P4–H71": 1.41, "Si73–P5": 3.66}}, {"state": "the saddle", "is": "a saddle", "energy_eV": 1.05, "lengths_Å": {"H74–H71": 1.11, "Si73–H74": 1.68, "P4–H71": 1.61, "Si73–P5": 2.47}, "angles_deg": {"Si73–H74–H71": 136, "P4–H71–H74": 141}, "imaginary_wavenumber_per_cm": 810, "stiff_vibrations_per_cm": [1556, 1962, 2104, 2185], "bonded_neighbours_Å": {"P4": "H71 1.61, P5 2.19, Ga12 2.40, In14 2.57", "P5": "P4 2.19, Ga13 2.37, Ga16 2.39, Si73 2.47", "H71": "P4 1.61", "Si73": "H77 1.49, H76 1.50, H75 1.52, H74 1.68, P5 2.47", "H74": "Si73 1.68"}, "loewdin_charges_e": {"P4": -0.02, "P5": 0.0, "H71": 0.08, "Si73": 0.47, "H74": -0.13, "mean of all atoms": 0.03}, "gap_eV": {"r²SCAN+rVV10": 1.75, "HSE06-D3(BJ)": 2.26}, "dipole_e_Å": -0.46}, {"state": "the path's end", "is": "a minimum", "energy_eV": -0.2, "lengths_Å": {"H74–H71": 0.74, "Si73–H74": 4.15, "P4–H71": 3.45, "Si73–P5": 2.24}, "stiff_vibrations_per_cm": [2185, 2229, 2239, 4402], "bonded_neighbours_Å": {"P4": "P5 2.23, Ga12 2.40, In14 2.55", "P5": "P4 2.23, Si73 2.24, Ga13 2.41, Ga16 2.43", "H71": "H74 0.74", "Si73": "H76 1.48, H77 1.48, H75 1.49, P5 2.24", "H74": "H71 0.74"}, "loewdin_charges_e": {"P4": -0.2, "P5": 0.07, "H71": 0.04, "Si73": 0.53, "H74": 0.03, "mean of all atoms": 0.03}, "gap_eV": {"r²SCAN+rVV10": 1.72, "HSE06-D3(BJ)": 2.2}, "dipole_e_Å": -0.2}, {"state": "the surface after the step", "is": "a minimum", "lengths_Å": {"Si73–P5": 2.24}, "stiff_vibrations_per_cm": [2185, 2225, 2235], "bonded_neighbours_Å": {"P4": "P5 2.23, Ga12 2.40, In14 2.55", "P5": "P4 2.23, Si73 2.24, Ga13 2.41, Ga16 2.43", "Si73": "H77 1.48, H76 1.48, H75 1.49, P5 2.24"}, "loewdin_charges_e": {"P4": -0.2, "P5": 0.07, "Si73": 0.53, "mean of all atoms": 0.03}, "gap_eV": {"r²SCAN+rVV10": 1.71, "HSE06-D3(BJ)": 2.2}, "band_edges_from_the_vacuum_eV": {"r²SCAN+rVV10": {"highest_filled": -5.04, "lowest_empty": -3.32}, "HSE06-D3(BJ)": {"highest_filled": -5.28, "lowest_empty": -3.08}}, "dipole_e_Å": -0.19}, {"state": "the leaving gas", "is": "a molecule of H₂", "lengths_Å": {"H74–H71": 0.74}, "stiff_vibrations_per_cm": [4431], "bonded_neighbours_Å": {"H71": "H74 0.74", "H74": "H71 0.74"}, "loewdin_charges_e": {"H71": 0.04, "H74": 0.04, "mean of all atoms": 0.04}, "homo_lumo_gap_eV": {"r²SCAN+rVV10": 10.91, "HSE06-D3(BJ)": 11.49}}]}, "structures": {"about": "Positions in Å of the reacting groups and the atoms that hold them, with the vacuum along +z. The slab is periodic in its plane, so two bonded atoms may be printed a cell apart. The minima and saddles are r²SCAN+rVV10's.", "the path's start": "P4 6.30 4.96 15.08; P5 4.80 6.58 15.25; Ga12 5.47 2.98 13.94; Ga13 3.14 5.58 13.90; In14 8.46 5.97 14.08; Ga16 5.82 8.29 13.93; H71 6.50 4.59 16.43; Si73 3.82 5.74 18.68; H74 4.26 4.56 17.89; H75 2.61 6.32 18.06; H76 3.50 5.29 20.06; H77 4.90 6.75 18.73", "the saddle": "P4 6.35 4.89 15.15; P5 4.88 6.50 15.02; Ga12 5.48 2.99 13.97; Ga13 3.07 5.52 13.85; In14 8.44 5.96 14.12; Ga16 5.87 8.36 13.90; H71 5.90 4.90 16.70; Si73 4.25 6.78 17.39; H74 5.17 5.38 17.39; H75 3.27 7.81 16.82; H76 3.33 6.16 18.40; H77 5.28 7.63 18.04", "the path's end": "P4 6.38 4.84 15.41; P5 4.92 6.47 14.99; Ga12 5.54 3.08 14.02; Ga13 3.05 5.49 13.83; In14 8.33 5.88 14.14; Ga16 5.89 8.38 13.86; H71 5.48 3.80 18.58; Si73 4.23 7.13 17.01; H74 5.30 3.83 19.30; H75 3.28 8.25 16.79; H76 3.54 6.02 17.70; H77 5.39 7.59 17.80"}, "run_times": ["relaxations with the learned potential PET-MAD and D3(BJ) (72 atoms): 20 s on 8 vCPUs (AMD EPYC).", "search for the step's paths with the learned potential PET-MAD and D3(BJ), 2 runs (77 atoms): 1,352 to 1,629 s each on 16 vCPUs (AMD EPYC, Intel Xeon).", "r²SCAN+rVV10 relaxation in our DFT code, with the learned potential PET-MAD choosing the steps, 15 runs (72 to 77 atoms): 34 to 108 s each on 16 vCPUs (AMD EPYC, AMD EPYC 9755, Intel Xeon).", "r²SCAN+rVV10 single point in our DFT code, with a search for lower electronic states, 21 runs (72 to 77 atoms): 65 to 194 s each on 16 vCPUs (AMD EPYC, Intel Xeon).", "r²SCAN+rVV10 relaxation of a molecule in our DFT code, with the learned potential PET-MAD choosing the steps, 3 runs (2 to 5 atoms): 16 to 25 s each on 8 vCPUs (AMD EPYC, Intel Xeon).", "r²SCAN+rVV10 single point of a molecule in our DFT code, with a search for lower electronic states, 3 runs (2 to 5 atoms): 20 to 29 s each on 8 vCPUs (AMD EPYC, Intel Xeon).", "r²SCAN+rVV10 search for saddles and their ends in our DFT code, with the learned potential PET-MAD choosing the steps, 2 runs (77 atoms): 755 to 1,607 s each on 16 vCPUs (AMD EPYC, Intel Xeon).", "rev-vdW-DF2 single point of a molecule in our DFT code, with a search for lower electronic states, 3 runs (2 to 5 atoms): 10 to 23 s each on 8 vCPUs (AMD EPYC, Intel Xeon).", "RPBE single point of a molecule in our DFT code, with a search for lower electronic states, 3 runs (2 to 5 atoms): 6 to 14 s each on 8 vCPUs (AMD EPYC, Intel Xeon).", "HSE06-D3(BJ) single point of a molecule in our DFT code, with a search for lower electronic states, 3 runs (2 to 5 atoms): 15 to 25 s each on 8 vCPUs (AMD EPYC, Intel Xeon).", "ωB97M-V single point of a molecule in our DFT code, with a search for lower electronic states, 3 runs (2 to 5 atoms): 37 to 53 s each on 8 vCPUs (AMD EPYC, Intel Xeon).", "rev-vdW-DF2 single point in our DFT code, with a search for lower electronic states, 3 runs (72 to 75 atoms): 47 to 130 s each on 16 vCPUs (AMD EPYC, Intel Xeon).", "RPBE single point in our DFT code, with a search for lower electronic states, 3 runs (72 to 75 atoms): 37 to 53 s each on 16 vCPUs (AMD EPYC).", "HSE06-D3(BJ) single point in our DFT code, with a search for lower electronic states, 2 runs (72 to 75 atoms): 903 to 1,317 s each on 16 vCPUs (Intel Xeon).", "ωB97M-V single point in our DFT code, with a search for lower electronic states, 2 runs (72 to 75 atoms): 1,699 to 4,432 s each on 16 vCPUs (AMD EPYC, Intel Xeon).", "rev-vdW-DF2 single points on 4 structures in our DFT code, with a search for lower electronic states, 2 runs (77 atoms): 202 to 347 s each on 16 vCPUs (AMD EPYC).", "RPBE single points on 4 structures in our DFT code, with a search for lower electronic states, 2 runs (77 atoms): 297 to 405 s each on 16 vCPUs (AMD EPYC, Intel Xeon).", "HSE06-D3(BJ) single points on 4 structures in our DFT code, with a search for lower electronic states, 2 runs (77 atoms): 1,876 to 1,918 s each on 16 vCPUs (AMD EPYC).", "ωB97M-V single points on 4 structures in our DFT code, with a search for lower electronic states (77 atoms): 10,991 s on 16 vCPUs (Intel Xeon).", "r²SCAN+rVV10 force constants by finite differences in our DFT code, 10 runs (72 to 77 atoms): 292 to 2,412 s each on 16 vCPUs (AMD EPYC, Intel Xeon).", "r²SCAN+rVV10 force constants by finite differences in our DFT code, 3 runs (2 to 5 atoms): 37 to 48 s each on 8 vCPUs (AMD EPYC, Intel Xeon).", "HSE06-D3(BJ) single point in our DFT code, with a search for lower electronic states (72 atoms): 24 s on one H200.", "ωB97M-V single point in our DFT code, with a search for lower electronic states (72 atoms): 42 s on one H200.", "ωB97M-V single points on 4 structures in our DFT code, with a search for lower electronic states (77 atoms): 184 s on one H100.", "search for the lowest product with the learned potential PET-MAD and D3(BJ) (77 atoms): 152 s on 16 vCPUs (AMD EPYC)."]}